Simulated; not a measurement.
{"formula": "ZrPd2Zn3", "space_group": "P6/mmm", "property": "orbital make-up of the electronic states", "method": {"name": "r²SCAN, with Löwdin's projections of the states", "program": "our DFT code", "known_error": "In our tests on 61 crystals, our DFT code and VASP agreed within 0.05 eV on a centre and 1 point on a share nine times in ten, but another choice of orbitals often changes a share by 10 to 60% of itself, and typically moves a centre by 0.1 eV, or by 0.3 for an early metal's d and 0.7 for a metal's p."}, "notes": ["Our DFT code projects the states on free atoms' orbitals, made orthogonal by Löwdin's method, and our own script averages over energy, so counts and shares are approximate.", "A shell's centre is the mean energy of the middle 80% of its filled states, over all its element's atoms, and its marks are the means around their 10% and 90% points. Its count includes its share of the bonds, so a formally empty shell has one too.", "In our tests against measurement (in arXiv:1505.05245 and arXiv:2007.11150), r²SCAN put the d states of Zn and Cd 1.6 to 3.2 eV too high.", "Energies are from the Fermi level, and states are counted down to −12 eV, or −17 for Zr 4d and Zn 3d. A shell may have gaps between its marks, so its centre is a mean and needn't be a level. Weight in a distant band can pull a mark far out, and the centre too.", "Densities of states are of both spins, and are converged to about 5%, except beside narrow peaks and in dips. Those at the Fermi level are averaged over about 0.1 eV, so beside a steep edge they take in its tail.", "The rest of the states lies in shells that aren't named, such as most elements' outer s, or in no orbital, as between the atoms. Most metals' empty p shells aren't projected on, so their neighbours' counts and shares take in part of that weight."], "structure": {"cell": {"a": 5.043, "c": 4.32}, "sites": [["Zr", "1a", 0, 0, 0], ["Pd", "2c", "1/3", "2/3", 0], ["Zn", "3g", 0.5, 0, 0.5]], "relaxed_in": "r²SCAN", "starting_structure": "a calculated one from the Alexandria database"}, "values": {"filled_shells": {"Zr 4d": {"electrons_per_atom": 3.1, "centre_eV": -1.93, "lower_mark_eV": -5.4, "upper_mark_eV": -0.2}, "Pd 4d": {"electrons_per_atom": 9.4, "centre_eV": -3.51, "lower_mark_eV": -5.2, "upper_mark_eV": -2.1}, "Zn 3d": {"electrons_per_atom": 10.0, "centre_eV": -7.45, "lower_mark_eV": -8.1, "upper_mark_eV": -6.8}}, "states_at_the_fermi_level_per_eV_per_atom": 0.6, "mean_states_per_eV_per_atom_in_ranges_from_the_fermi_level": {"−1.5 to 0 eV": 0.46, "−0.3 to 0 eV": 0.56, "0 to 0.3 eV": 0.47, "0 to 1.5 eV": 0.37}, "shares_at_the_fermi_level_percent": {"Zr 4d": 49, "Pd 4d": 12, "Zn 3d": 1, "the rest": 38}, "states_at_the_fermi_level_per_eV_per_atom_of_its_element": {"Zr 4d": 1.78, "Pd 4d": 0.21, "Zn 3d": 0.013}}, "ground_state": {"method": "r²SCAN", "program": "our DFT code", "energy_above_hull_meV_per_atom": 17, "magnetic_order": "none"}, "notes_on_the_results": {"notes": ["Within 1.5 eV of the Fermi level the density of states, per eV and atom and averaged over about 0.1 eV, is highest (0.60) at the Fermi level. Within 1.5 eV of the Fermi level it is lowest (0.25) at +0.55 eV."]}, "run_times": {"this_property": ["Our DFT code, r²SCAN single point with density of states (6 atoms, 8×8×8 k-mesh, 15×15×15 k-mesh for the density of states): 22 s on 4 vCPUs (AMD EPYC)."]}}